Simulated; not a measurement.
{"material": "amorphous SiO₂/largely crystalline HfO₂ with an oxide layer of 75% C and 25% Al", "family": "dipole layers between amorphous silica and largely crystalline hafnia", "design": {"dopant": "C", "codopant": "Al", "share": 25}, "added_cations_1e14_per_cm2": {"Al": 1.81, "C": 5.44}, "method": "Learned potentials made this structure. NEP89 quenched the two films, and PET-MAD relaxed them, and then, with every mass set to 25 u, melted the middle of the stack at 5000 K, held it at 3200 K for 4.5 ps, cooled it to 1400 K in 9 ps and then to 100 K, and relaxed it. r²SCAN at 500 eV (PAW, Γ point, dipole correction) then relaxed it for up to 12 steps, towards 0.12 eV/Å. Atoms tagged 0 stayed where the potentials put them, and those tagged 2 moved as one body. The undoped stacks' and crystalline oxides' values were calculated beforehand in the DFT code, with the same PAW files. A threshold shift is the vacuum step of a blank, which is the same stack with a layer of HfO₂, less this stack's. In trials with C alone, no chain of bonds joined the silica to the hafnia in 12 of 16 cells. The shift of such a cell is that of two separate faces with the oxide between them, and not of a bonded gate stack. About half of the carbon was free CO₂.", "check_against_measurements": "This method missed its check: for six elements, differences between mean shifts were 0.32 V off, where 0.25 was allowed and predicting no change gives 0.44. That supports a large change's direction, and not its size. The other quantities are unchecked. Measured with Al alone, in other stacks: +40 mV for each 10¹⁴/cm² (Suarez-Segovia et al., IEEE Electron Device Letters), and +0.12 V for 0.56 nm of its oxide (Zheng et al., IEEE Transactions on Electron Devices, 2022). No measured shift was compared for C.", "limits": "There is no silicon channel, gate metal or fixed charge, and the layer was put at the interface by hand. The potentials have no explicit long-range electrostatics. PET-MAD's energies favour large dipoles more than r²SCAN's do, so it probably exaggerates differences between layers. The slab's free faces can set its gap. The melt's height is fixed by an assumed volume for each oxide, which the added thickness mostly repeats.", "note": "This is one small glass. Its step scatters from glass to glass by 0.6 to 1.2 V, depending on the layer, so only the mean of many is a prediction. A state's shares are as the DFT code divides it among the atoms, and another division would give other shares.", "zero_of_the_shifts": "The blank only adds HfO₂ to HfO₂, which should shift nothing, yet its vacuum step lies 0.26 ± 0.05 V from that of the stack with no layer, for an unknown cause. So the zero of these shifts is unsure by about that much, and those from the blank were mostly more negative than the measured ones.", "threshold_shift_of_all_cells_V": {"mean": -0.354, "standard_error": 0.119, "cells": 121, "mean_from_the_stack_with_no_layer": -0.088}, "r2SCAN": {"vacuum_step_hafnia_less_silica_eV": -2.049, "slab_gap_eV": 4.237, "highest_filled_state_shares": {"O": 0.96, "Si": 0.02, "Hf": 0.0, "Al": 0.01, "C": 0.01}, "lowest_empty_state_shares": {"O": 0.4, "Si": 0.0, "Hf": 0.6, "Al": 0.0, "C": 0.0}, "threshold_shift_V": 0.369, "largest_force_left_eV_per_angstrom": 0.746, "dopants": {"Al": {"effective_coordination_number": 3.88, "oxygen_bond_angstrom": 1.749, "share_of_its_oxygens_on_Si": 0.29, "share_of_its_oxygens_on_Hf": 0.29}, "C": {"effective_coordination_number": 2.16, "oxygen_bond_angstrom": 1.182, "share_of_its_oxygens_on_Si": 0.0, "share_of_its_oxygens_on_Hf": 0.38}}, "Si_O_Si_bridges": 47, "oxygens_on_one_Si": 2, "O_O_bonds": 0}, "structure_from_the_learned_potentials": {"cell_angstrom": [10.5, 10.5, 30.0], "elements": "O O Si O O Si O Si Si O O O Si O O O O O O O O O O Si O O O O O Si Si O Si Si O O O O Si O O O O Si Si O Si Si Si O O Si Si O Si O O O Si O O O Si O Si O O Si O O O Si O O Hf O O O Hf O Hf O O O O O O Hf O O Hf O O O O O Hf O Hf O Hf O Hf O Hf Hf O Hf Hf Hf O Hf O O Hf O O Hf O Hf O Hf O O O O O O O O Hf Hf O Hf O O O O Hf O Hf O O O O O O Al C C C C O O O C O O O O O O C O O O Al", "tags": "10111001000001111011110001100110010111100010001010000010110100100001101012122121121112211211112112221122221222212121212211221221111211122221121211111111111111111111111", "positions_angstrom": [[6.693, 7.638, 11.31], [4.267, 9.809, 8.79], [1.892, 1.16, 11.722], [10.383, 2.956, 13.52], [0.272, 1.318, 11.514], [1.011, 0.326, 6.742], [6.202, 9.382, 6.869], [7.584, 0.144, 11.911], [4.406, 6.244, 7.211], [1.91, 1.123, 5.641], [3.037, 5.492, 7.602], [6.726, 3.792, 5.181], [10.164, 8.204, 6.63], [1.16, 6.466, 9.905], [8.606, 0.93, 12.918], [2.287, 10.305, 12.567], [8.651, 3.103, 11.533], [7.624, 4.59, 7.6], [2.396, 8.937, 10.382], [6.505, 9.838, 12.78], [2.291, 2.52, 12.557], [2.614, 0.997, 10.262], [8.337, 10.475, 7.86], [10.288, 6.881, 9.171], [7.386, 8.302, 8.908], [2.077, 4.037, 9.383], [8.416, 9.584, 11.001], [5.408, 3.419, 7.463], [9.9, 5.67, 8.165], [2.758, 8.833, 11.983], [5.906, 8.32, 12.569], [10.489, 1.35, 7.448], [3.357, 1.663, 6.168], [1.781, 5.124, 10.546], [8.288, 2.269, 6.528], [0.69, 4.361, 11.481], [3.0, 5.528, 11.575], [3.824, 6.388, 14.181], [7.924, 8.144, 10.41], [9.252, 4.658, 5.678], [2.946, 2.609, 7.448], [0.332, 9.541, 6.016], [4.344, 8.569, 12.181], [2.288, 4.052, 7.777], [7.985, 3.82, 6.209], [8.599, 2.178, 9.164], [7.633, 2.6, 10.377], [4.647, 9.438, 7.248], [2.768, 10.143, 9.346], [0.233, 6.815, 5.994], [1.908, 10.267, 7.966], [6.268, 4.406, 8.452], [8.918, 1.454, 7.766], [4.84, 5.424, 5.845], [1.196, 3.714, 12.883], [10.433, 8.205, 8.244], [1.998, 7.605, 12.74], [6.576, 3.742, 9.894], [7.622, 9.087, 7.523], [9.175, 7.119, 10.325], [4.16, 0.255, 6.395], [5.475, 5.844, 8.42], [9.609, 2.086, 12.37], [4.175, 7.852, 7.001], [10.364, 5.351, 6.633], [8.543, 8.26, 6.47], [1.026, 4.237, 6.776], [2.7, 6.146, 13.103], [6.225, 7.44, 13.844], [4.233, 2.712, 5.251], [6.889, 1.272, 10.95], [5.255, 3.833, 5.866], [8.251, 6.179, 18.776], [6.696, 0.757, 24.758], [7.007, 2.526, 20.654], [6.699, 4.256, 24.768], [1.444, 0.755, 24.759], [8.118, 0.762, 20.934], [2.74, 9.497, 24.39], [0.386, 2.504, 19.208], [6.994, 6.032, 20.729], [9.466, 2.505, 22.999], [2.884, 0.724, 20.951], [10.327, 4.292, 17.079], [0.365, 9.509, 19.164], [9.137, 7.757, 24.811], [6.744, 6.003, 22.807], [4.315, 4.157, 19.384], [5.599, 4.294, 21.072], [6.74, 9.507, 22.801], [1.757, 5.994, 20.661], [9.768, 7.79, 16.964], [2.86, 7.757, 20.986], [5.607, 0.727, 21.157], [6.745, 2.513, 22.805], [3.208, 6.036, 19.158], [9.662, 4.182, 19.449], [1.492, 6.001, 22.807], [2.742, 2.501, 24.392], [6.696, 7.758, 24.76], [7.004, 9.513, 20.662], [5.698, 6.104, 19.141], [7.992, 9.503, 24.385], [4.212, 9.499, 22.999], [0.078, 0.755, 23.285], [7.993, 2.503, 24.389], [8.403, 9.52, 19.122], [7.993, 6.004, 24.392], [2.741, 5.998, 24.394], [0.078, 7.754, 23.286], [3.886, 7.751, 24.817], [4.354, 0.722, 19.535], [3.89, 4.249, 24.819], [8.43, 2.509, 19.15], [5.327, 7.751, 23.289], [0.331, 7.78, 21.113], [4.215, 6.001, 23.006], [9.564, 0.762, 19.503], [1.444, 7.75, 24.762], [0.081, 4.254, 23.289], [2.85, 4.235, 20.867], [1.728, 9.502, 20.663], [9.137, 0.751, 24.81], [9.464, 9.505, 22.993], [8.152, 7.72, 20.888], [3.885, 0.746, 24.812], [1.495, 2.511, 22.805], [6.977, 1.128, 15.602], [0.331, 4.234, 21.119], [0.337, 0.741, 21.123], [4.284, 7.787, 19.558], [5.332, 4.253, 23.293], [5.958, 7.018, 16.551], [1.769, 2.48, 20.674], [3.153, 2.442, 19.126], [4.217, 2.503, 23.005], [1.491, 9.502, 22.803], [9.14, 4.252, 24.812], [5.326, 0.751, 23.287], [5.588, 7.728, 21.152], [9.609, 7.821, 19.455], [1.448, 4.254, 24.767], [6.749, 4.42, 17.173], [9.465, 6.004, 23.003], [2.027, 0.699, 16.18], [9.576, 0.936, 17.139], [5.619, 2.422, 19.245], [5.371, 6.463, 14.98], [5.59, 4.356, 16.553], [9.941, 7.543, 15.835], [9.631, 0.303, 16.162], [0.808, 4.88, 16.816], [4.545, 4.1, 17.233], [0.284, 6.01, 19.231], [5.538, 4.642, 15.312], [3.087, 0.707, 16.621], [3.142, 9.468, 19.123], [8.154, 4.361, 20.805], [4.161, 0.712, 17.076], [5.669, 1.97, 13.884], [5.607, 9.482, 19.226], [1.721, 4.965, 13.762], [6.327, 1.547, 14.734], [10.115, 7.277, 14.733], [9.709, 10.171, 15.208], [1.754, 5.474, 16.565], [6.799, 6.117, 17.728]]}, "structure_after_r2SCAN": {"cell_angstrom": [10.5, 10.5, 30.0], "elements": "O O Si O O Si O Si Si O O O Si O O O O O O O O O O Si O O O O O Si Si O Si Si O O O O Si O O O O Si Si O Si Si Si O O Si Si O Si O O O Si O O O Si O Si O O Si O O O Si O O Hf O O O Hf O Hf O O O O O O Hf O O Hf O O O O O Hf O Hf O Hf O Hf O Hf Hf O Hf Hf Hf O Hf O O Hf O O Hf O Hf O Hf O O O O O O O O Hf Hf O Hf O O O O Hf O Hf O O O O O O Al C C C C O O O C O O O O O O C O O O Al", "tags": "10111001000001111011110001100110010111100010001010000010110100100001101012122121121112211211112112221122221222212121212211221221111211122221121211111111111111111111111", "positions_angstrom": [[6.647, 7.597, 11.264], [4.267, 9.809, 8.79], [1.83, 1.122, 11.726], [10.311, 2.918, 13.524], [0.202, 1.253, 11.545], [1.011, 0.326, 6.742], [6.202, 9.382, 6.869], [7.517, 0.084, 11.935], [4.406, 6.244, 7.211], [1.91, 1.123, 5.641], [3.037, 5.492, 7.602], [6.726, 3.792, 5.181], [10.164, 8.204, 6.63], [1.148, 6.446, 9.908], [8.526, 0.871, 12.961], [2.226, 10.261, 12.551], [8.591, 3.04, 11.557], [7.624, 4.59, 7.6], [2.356, 8.917, 10.339], [6.434, 9.744, 12.782], [2.214, 2.487, 12.556], [2.567, 0.976, 10.271], [8.337, 10.475, 7.86], [10.288, 6.881, 9.171], [7.386, 8.302, 8.908], [2.072, 4.018, 9.38], [8.379, 9.538, 11.042], [5.408, 3.419, 7.463], [9.9, 5.67, 8.165], [2.675, 8.799, 11.941], [5.816, 8.231, 12.516], [10.489, 1.35, 7.448], [3.357, 1.663, 6.168], [1.737, 5.086, 10.539], [8.288, 2.269, 6.528], [0.629, 4.31, 11.445], [2.93, 5.498, 11.594], [3.592, 6.484, 14.206], [7.905, 8.115, 10.408], [9.252, 4.658, 5.678], [2.946, 2.609, 7.448], [0.332, 9.541, 6.016], [4.256, 8.504, 12.139], [2.288, 4.052, 7.777], [7.985, 3.82, 6.209], [8.599, 2.178, 9.164], [7.604, 2.554, 10.371], [4.647, 9.438, 7.248], [2.759, 10.139, 9.34], [0.233, 6.815, 5.994], [1.908, 10.267, 7.966], [6.268, 4.406, 8.452], [8.918, 1.454, 7.766], [4.84, 5.424, 5.845], [1.11, 3.678, 12.863], [10.433, 8.205, 8.244], [1.846, 7.593, 12.663], [6.558, 3.705, 9.883], [7.622, 9.087, 7.523], [9.167, 7.105, 10.324], [4.16, 0.255, 6.395], [5.475, 5.844, 8.42], [9.535, 2.019, 12.4], [4.175, 7.852, 7.001], [10.364, 5.351, 6.633], [8.543, 8.26, 6.47], [1.026, 4.237, 6.776], [2.541, 6.15, 13.08], [6.068, 7.258, 13.743], [4.233, 2.712, 5.251], [6.857, 1.218, 10.95], [5.255, 3.833, 5.866], [7.687, 5.767, 18.774], [6.065, 0.466, 24.669], [6.368, 2.227, 20.563], [6.068, 3.966, 24.679], [0.814, 0.464, 24.67], [7.488, 0.47, 20.846], [2.109, 9.207, 24.3], [-0.252, 2.236, 19.117], [6.355, 5.724, 20.648], [8.835, 2.214, 22.91], [2.255, 0.446, 20.857], [9.399, 3.98, 17.002], [-0.253, 9.203, 19.08], [8.507, 7.466, 24.722], [6.113, 5.713, 22.717], [3.674, 3.852, 19.253], [4.954, 4.028, 20.948], [6.11, 9.216, 22.712], [1.145, 5.695, 20.564], [9.045, 7.528, 16.94], [2.234, 7.468, 20.894], [4.977, 0.443, 21.061], [6.114, 2.223, 22.715], [2.608, 5.746, 19.07], [8.998, 3.908, 19.4], [0.862, 5.71, 22.717], [2.112, 2.21, 24.303], [6.066, 7.467, 24.671], [6.38, 9.219, 20.57], [5.117, 5.89, 19.004], [7.361, 9.213, 24.296], [3.582, 9.209, 22.91], [-0.552, 0.464, 23.196], [7.362, 2.212, 24.3], [7.787, 9.225, 19.054], [7.362, 5.713, 24.302], [2.111, 5.708, 24.305], [-0.553, 7.463, 23.196], [3.255, 7.46, 24.727], [3.716, 0.432, 19.44], [3.26, 3.959, 24.729], [7.789, 2.217, 19.07], [4.696, 7.461, 23.2], [-0.29, 7.483, 21.028], [3.584, 5.711, 22.917], [8.931, 0.474, 19.416], [0.814, 7.46, 24.672], [-0.549, 3.964, 23.2], [2.228, 3.937, 20.753], [1.108, 9.217, 20.573], [8.506, 0.461, 24.721], [8.833, 9.214, 22.904], [7.519, 7.416, 20.791], [3.254, 0.455, 24.723], [0.864, 2.22, 22.716], [6.603, 0.476, 15.764], [-0.293, 3.956, 21.042], [-0.293, 0.452, 21.026], [3.662, 7.504, 19.476], [4.701, 3.963, 23.204], [5.812, 6.816, 16.423], [1.129, 2.197, 20.573], [2.51, 2.154, 19.011], [3.587, 2.213, 22.916], [0.86, 9.211, 22.713], [8.51, 3.961, 24.723], [4.696, 0.461, 23.197], [4.957, 7.431, 21.068], [9.001, 7.522, 19.385], [0.817, 3.963, 24.678], [6.08, 4.123, 17.146], [8.834, 5.713, 22.913], [1.644, 1.113, 15.903], [9.169, 0.575, 17.046], [4.982, 2.135, 19.146], [5.167, 6.328, 14.888], [4.957, 4.132, 16.454], [8.996, 7.096, 15.85], [9.395, -0.087, 16.108], [-0.044, 4.419, 16.711], [3.878, 3.837, 17.072], [-0.304, 5.713, 19.13], [4.99, 4.494, 15.236], [2.623, 0.828, 16.45], [2.516, 9.183, 19.039], [7.513, 4.045, 20.775], [3.616, 0.513, 16.996], [4.97, 1.355, 14.386], [4.985, 9.198, 19.139], [1.587, 4.956, 13.727], [5.791, 0.911, 15.063], [8.986, 6.658, 14.79], [9.637, 9.774, 15.182], [0.973, 4.862, 16.421], [6.297, 5.802, 17.671]]}, "run_times": ["melt and quench of 2 cells with the learned potential PET-MAD, 64 runs (167 atoms): 2,160 to 5,905 s each on 4 vCPUs (AMD EPYC, Intel Xeon).", "r²SCAN relaxation, 125 runs (167 atoms): 148 to 845 s each on 16 vCPUs (AMD EPYC, Intel Xeon).", "HSE06 single point, 4 runs (167 atoms): 375 to 515 s each on 16 vCPUs (AMD EPYC)."]}